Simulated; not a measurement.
{"formula": "La3BiTe2", "space_group": "Cmmm", "property": "plasma frequency and Fermi velocity", "method": {"name": "r²SCAN+rVV10", "program": "The DFT code and BoltzTraP2 26.3.1", "known_error": "In our tests on 28 metals, its plasma frequencies missed the measured ones by 13% in the median and were mostly too high, most of all in the magnets Fe and FeSn, at 1.7 and 2.6 times the measured."}, "notes": ["BoltzTraP2 interpolated the bands from 1546 irreducible k-points. The sums over the Fermi surface are at 300 K, without spin–orbit coupling. The plasma frequency is Drude's, unscreened. All electrons are taken to have one mean free path λ, which isn't calculated. Correlations that make electrons heavier are left out."], "values": {"plasma_frequency_eV": 3.79, "rms_fermi_velocity_1e5_m_per_s": 6.03, "resistivity_times_mean_free_path_1e-16_ohm_m2": 21.3, "lowest_plasma_frequency_eV": 3.43, "highest_plasma_frequency_eV": 3.97, "resistivity_times_mean_free_path_along_best_axis_1e-16_ohm_m2": 19.7, "resistivity_times_mean_free_path_along_worst_axis_1e-16_ohm_m2": 25.1}, "structure": {"cell": {"a": 6.521, "b": 19.554, "c": 6.512}, "sites": [["La", "2a", 0, 0, 0], ["La", "2c", 0.5, 0, 0.5], ["La", "4i", 0, 0.3334, 0], ["La", "4j", 0, 0.1671, 0.5], ["Bi", "4i", 0, 0.1664, 0], ["Te", "2b", 0.5, 0, 0], ["Te", "2d", 0, 0, 0.5], ["Te", "4j", 0, 0.3337, 0.5]], "relaxed_in": "r²SCAN+rVV10", "starting_structure": "a calculated one from the Alexandria database"}, "ground_state": {"method": "r²SCAN+rVV10", "program": "dft", "energy_above_hull_meV_per_atom": 0, "magnetic_order": "none"}, "notes_on_the_results": {"notes": ["The plasma frequency is 3.97 eV along a, 3.95 along c and 3.43 along b, with a root mean square of 3.79. On their own k-mesh, these sums have 0.52 states per eV and atom at the Fermi level.", "The resistivity times λ is 19.7 × 10⁻¹⁶ Ω m² along a, 19.8 along c and 25.1 along b, with a harmonic mean of 21.3."]}, "run_times": {"this_property": ["r²SCAN+rVV10 single point with band energies, 10 runs (12 atoms, 120 k-points): from 16 s (bands at 42 k-points) to 78 s (bands at 773 k-points) on 16 vCPUs (AMD EPYC), summing to 8.2 min.", "BoltzTraP2, band interpolation and Boltzmann transport, 5 runs (12 atoms, 8 bands): from 5 s (42 irreducible k-points) to 21 s (1,546 irreducible k-points) on 4 vCPUs (AMD EPYC), summing to 45 s.", "Together these used 2.2 vCPU-hours."]}}